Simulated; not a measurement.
{"formula": "K2AgCdBr5", "space_group": "Cmc2_1", "property": "band gap", "method": {"name": "HSE06, without phonons or spin–orbit coupling, but for the values that name the coupling", "program": "dft", "known_error": "In our tests on 80 compounds of Cu or Ag, HSE06 missed the measured gap by 0.35 eV on average, and was usually too narrow."}, "caution": "The crystal's structure or ground state is in some doubt; see the notes after the results.", "values": {"band_gap_eV": 3.42, "gap_type": "direct", "valence_top_at": "Γ", "conduction_bottom_at": "Γ", "least_direct_gap_eV": 3.42, "band_gap_with_spin_orbit_eV": 3.4}, "structure": {"cell": {"a": 4.332, "b": 19.414, "c": 12.647}, "sites": [["K", "4a", 0, 0.109, 0], ["K", "4a", 0, 0.13, 0.3736], ["Ag", "4a", 0, 0.2292, 0.7028], ["Cd", "4a", 0, 0.4091, 0.1592], ["Br", "4a", 0, 0.033, 0.7432], ["Br", "4a", 0, 0.3114, 0.3328], ["Br", "4a", 0, 0.2925, 0.0431], ["Br", "4a", 0, 0.3648, 0.6874], ["Br", "4a", 0, 0.4808, 0.9782]], "relaxed_in": "r²SCAN+rVV10", "starting_structure": "a calculated one from the Alexandria database"}, "ground_state": {"method": "r²SCAN+rVV10", "program": "dft", "energy_above_hull_meV_per_atom": 26, "band_gap_eV": 2.61, "magnetic_order": "none"}, "notes_on_the_results": {"notes": ["The gap with spin–orbit coupling is HSE06's, less the 0.02 eV that the coupling takes from the gap in r²SCAN on this structure.", "The remaining notes are on the crystal's structure and ground state.", "The crystal's relaxation moved far from the starting structure."]}, "run_times": {"this_property": ["HSE06 single point with band energies (18 atoms, 20 k-points, bands at 3 k-points): 28 s on 32 vCPUs (Intel Xeon).", "r²SCAN single point, 2 runs (18 atoms): 21 s (20 k-points) and 61 s (80 k-points) on 4 vCPUs (Intel Xeon).", "r²SCAN single point with band energies (18 atoms, 20 k-points, bands at 48 k-points): 24 s on 16 vCPUs (Intel Xeon).", "r²SCAN single point with band energies (18 atoms, 20 k-points, bands at 4 k-points): 20 s on 4 vCPUs (Intel Xeon).", "r²SCAN+SOC single point with band energies (18 atoms, 20 k-points, with a search for the band edges over many further k-points): 2.8 min on 16 vCPUs (Intel Xeon).", "Together these used 73 vCPU-minutes.", "Of these, the runs added for a study of the band edges with spin–orbit coupling (methods run: r²SCAN, r²SCAN+SOC) used 58 vCPU-minutes.", "A calculation may also rest on runs that weren't added for it."]}}